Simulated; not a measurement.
{"formula": "HfNiAuAl", "space_group": "P-3m1", "property": "optical response and colour of a metal", "method": {"name": "r²SCAN", "program": "dft", "known_error": "In our tests on 21 metals, its reflectance near 633 nm missed the measured one by 4 percentage points in the median, but by 19 to 28 in copper, TiN and AuAl₂, and in an earlier test by 38 in VN."}, "notes": ["The spectrum is that of independent particles, without local fields or spin–orbit coupling. The free electrons' damping isn't calculated, but taken as 0.1 eV. The transitions between bands are smeared by 0.1 eV, and their lifetimes, which would smooth peaks and dips, are left out.", "A reflectance is a flat surface's at normal incidence, and the colour is that of its mirror reflection in daylight. They and ε are means over polarisations. The film is free-standing and has that mean ε, and the sunlight is AM1.5G. The sphere is far smaller than the wavelength, and a value for a range is a mean over photon energy. The dip is the lowest clear local minimum from 390 to 750 nm, and its place is only rough.", "r²SCAN puts the filled d bands of Au too high, so any transitions from them begin too low, in a true metal by some tenths of an eV.", "The lowest plasmon is taken as the first energy at which ε₁ rises through zero with an ε₂ under 2, or under 5 if that zero is sharp. The strongest peak of energy loss can lie far higher. Over 8 eV ε₁ often grazes zero, so the plasmon can be many eV wide, and another zero could have counted. Its energy hasn't been tested against measurement."], "structure": {"cell": {"a": 4.239, "c": 8.347}, "sites": [["Hf", "2d", "1/3", "2/3", 0.2259], ["Ni", "2d", "1/3", "2/3", 0.9238], ["Au", "2d", "1/3", "2/3", 0.6015], ["Al", "1a", 0, 0, 0], ["Al", "1b", 0, 0, 0.5]], "relaxed_in": "r²SCAN", "starting_structure": "a calculated one from the Open Quantum Materials Database"}, "values": {"unscreened_plasma_energy_of_free_electrons_eV": 3.46, "least_unscreened_plasma_energy_over_polarisations_eV": 2.31, "polarisation_of_plasmon_and_onset": "across c", "lowest_plasmon_eV": 14.3, "interband_onset_eV": null, "reflectance_percent": {"450 nm": 44, "550 nm": 44, "633 nm": 44, "650 nm": 44}, "permittivity_at_633_nm": {"ε1": 7.5, "ε2": 15}, "dip_in_reflectance": {"wavelength_nm": 520, "reflectance_percent": 43}, "interband_ε2": {"0.5 eV": 27, "0.75 eV": 22, "1 eV": 31, "1.25 eV": 22, "1.5 eV": 18, "2 eV": 16, "3 eV": 17, "5 eV": 9.1}, "colour_CIELAB": {"L*": 72, "a*": 1, "b*": 0, "C*": 1}, "sunlight_absorbed_by_an_opaque_piece_percent": 50, "daylight_through_a_10_nm_film_percent": 29, "width_of_hyperbolic_range_eV": 0.0, "absorption_of_a_small_sphere_in_water_um2_per_um3": {"400 to 700 nm": 12, "700 to 1350 nm": 6.2}, "mean_interband_ε2_from_800_to_2500_nm": 24}, "ground_state": {"method": "r²SCAN", "program": "dft", "energy_above_hull_meV_per_atom": 34, "magnetic_order": "none"}, "notes_on_the_results": {"notes": ["The free electrons' plasma energy is 3.46 eV (3.9 across c and 2.3 along c). The plasmon is given for light polarised across c, where the crystal conducts best. That polarisation's ε₁ first rises through zero at 0.67 eV, but with an ε₂ of 22 that is too damped to count as a plasmon. The lowest zero that is sharp, or has little loss, is the plasmon at 14.30 eV.", "Up to 8 eV, the mean ε₂ of the transitions between bands has local peaks of 35 at 0.9 eV and 10 at 5.2 eV. For light polarised across c, the ε₂ of the transitions between bands is already over 1 at 0.3 eV, the lowest energy that is looked at, so no onset is given. A clear window, in which it stays under 1 just above the plasmon, is looked for only where the plasmon lies under 5 eV.", "At 633 nm, depending on the polarisation, it reflects 43% across c and 47% along c, a contrast of 5 points by the unrounded values.", "Between 0.5 and 5 eV, a small sphere of it in water absorbs with its most prominent peak at 4.78 eV, where its cross-section for each volume is 61 μm² per μm³ and ε is −1.9 + 7.3i for the polarisation that absorbs most. The sphere's plasmon needs ε₁ near −3.5 and a small ε₂.", "From 3.20 eV to 4.29 eV, ε₁ is negative for one polarisation and positive for another, and that is the widest of several such stretches. But to count as hyperbolic it has to be larger in size than ε₂ in both, and no such range is 0.05 eV wide. Within that stretch it comes nearest at 3.67 eV, where ε is 3.8 + 15i across c and −3.5 + 14i along c."]}, "run_times": {"this_property": ["r²SCAN single point with independent-particle optics (8 atoms, 576 k-points, 127 bands, k·p interpolation between the k-points): 78 s on 4 vCPUs (AMD EPYC)."]}}